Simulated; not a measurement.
{"formula": "ZrV2", "space_group": "Fd-3m", "property": "relaxed structure and ground state", "method": {"name": "SCAN", "program": "VASP 6.6.1", "in_general": "The crystal is relaxed with density functional theory in VASP, a plane-wave PAW code, using SCAN, a meta-GGA functional, with spin. DFT starts from a learned potential's guess (PET-MAD or PET-OMat) where that lies near the starting structure, and from the starting structure too where the guess goes far. A few collinear magnetic orders are tried wherever a moment survives, and the relaxation keeps the starting symmetry unless such an order lowers it. All this is at 0 K, for perfectly ordered crystals, without zero-point energy, spin–orbit coupling, a Hubbard U or long-range dispersion forces. VASP gives the energies, forces and stresses, and our own optimiser moves the atoms and the cell, with the stress corrected for the finite cutoff."}, "structure": {"origin_choice": 2, "cell": {"a": 7.395}, "sites": [["Zr", "8a", 0.125, 0.125, 0.125], ["V", "16d", 0.5, 0.5, 0.5]], "relaxed_in": "SCAN", "starting_structure": "a measured one from the Crystallography Open Database", "before_relaxation": {"space_group": "Fd-3m", "origin_choice": 2, "cell": {"a": 7.439}, "sites": [["Zr", "8a", 0.125, 0.125, 0.125], ["V", "16d", 0.5, 0.5, 0.5]]}}, "values": {"volume_Å3_per_atom": 16.85, "density_g_per_cm3": 6.34, "formation_energy_eV_per_atom": 0.053, "band_gap_eV": 0.0, "magnetic_order": "ferrimagnetic", "net_spin_moment_μB_per_formula_unit": 0.83, "largest_atomic_spin_moment_μB": 1.49}, "measured": ["Measured at an unlisted temperature: a = 7.439 Å (Physica Status Solidi, Sectio A: Applied Research 31, 655, 1975; COD 1539828). The relaxed volume is 1.8% smaller."], "notes_on_the_results": {"notes": ["Relaxed ZrV₂: space group Fd-3m, 6 atoms in the primitive cell, 16.85 Å³ per atom, 6.34 g/cm³", "Neighbours: Zr has 12 V at 3.07 Å and 4 Zr at 3.20 Å. V has 6 V at 2.61 Å and 6 Zr at 3.07 Å [icosahedron].", "Formation energy: 0.053 eV per atom, from ω-Zr (space group P6/mmm; SCAN puts this form 15 meV per atom lower than hcp Zr) and bcc V (space group Im-3m, ferromagnetic in SCAN, unlike the real metal).", "Magnetism: undecided, since the lowest states are too close to rank with confidence. One has opposed spins and no net moment, and the results here are for another, which is ferrimagnetic, with a net moment of 0.83 μB per formula unit (μ₀M = 0.192 T). Spins are opposed in half of the V–V pairs at 2.61 Å. The moments within atomic spheres, whose radii are about 0.4 of each atom's shortest bond and so grow with it, are V 0.92 and −1.49 μB.", "This is the lowest state found from eight collinear starts. On the structure relaxed from parallel spins, rougher runs with fewer k-points give the states these energies in meV per V, by the share of V–V pairs that are opposed: this order (half at 2.62 Å and half at 4.53 Å), −15.9; 2/3 at 2.62 Å and 2/3 at 4.53 Å, −15.8; parallel, 0; 1/4 at 2.62 Å and half at 4.53 Å, +8.2. With each relaxed and with the full k-points, this state lies 15.9 meV per V below parallel spins. The list leaves out further states, from +9.5 up.", "This order strains the crystal by up to 1.4% and shifts atoms by up to 0.01 Å, which is averaged out in the structure above.", "Band gap (SCAN): none, so it is a metal. The density of states at the Fermi level, averaged over about 0.1 eV, is 1.58 per eV per atom. Its spin polarisation is 15%, in favour of the minority spin."], "on_the_method": {"caveats": ["Its ground state is ferrimagnetic by opposed spins, unequal in size or number, on sites that are all alike in the starting structure."]}}, "run_times": {"this_calculation": ["VASP, SCAN single point, 12 runs: from 1.8 min (6 atoms, 6×6×6 k-mesh, light settings) to 54 min (6 atoms, 432 k-points, spin-polarised) on 4 vCPUs (AMD EPYC), summing to 4.3 h.", "VASP, SCAN single point, 2 runs (6 atoms, spin-polarised): 6.1 min (8×8×8 k-mesh) and 8.3 min (448 k-points) on 16 vCPUs.", "The learned potential PET-OMat, finite-difference Hessian to precondition DFT's relaxation, 6 runs (6 atoms): 7 to 12 s each on 4 vCPUs (AMD EPYC), summing to 54 s.", "VASP, SCAN relaxation, 6 runs (6 atoms, spin-polarised): from 15 min (6×6×6 k-mesh, 3 steps) to 38 min (6×6×6 k-mesh, 4 steps) on 16 vCPUs, summing to 2.2 h.", "VASP, SCAN single point with band energies (6 atoms, 448 k-points, bands at 116 k-points, spin-polarised): 9.8 min on 16 vCPUs (Intel Xeon).", "Together these used 60 vCPU-hours."]}}